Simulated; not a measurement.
{"formula": "Ca2AuGe3", "space_group": "Fddd", "property": "relaxed structure and formation energy", "method": {"name": "r²SCAN", "program": "our DFT code", "known_error": "On alloys and other crystals with few anions or none in our tests, it missed measured formation enthalpies by 0.05 eV per atom and volumes by 1.5% on average. Its competing phases and elements may have used any of our builds. Put on one zero, their energies agreed within 0.13 meV per atom in nine of ten, but about one magnetic run in fifty ended in another state."}, "notes": ["A learned potential took the relaxation's first steps, and DFT finished it. No distortion of lower symmetry was looked for, except any that an order of spins or orbitals brings, so the crystal may be unstable against one.", "The values with spin–orbit coupling rest on a further run, with no atom moved. All the others leave it out. In our tests on six compounds, our DFT code and VASP differed by 0.01 eV per atom on average in the coupling's effect on the formation energy.", "The hull is built from a list of measured and predicted phases of these elements, in the same method. Most of those were relaxed by a learned potential and then loosely by DFT, which in a few left the potential's cell as it was.", "In our tests the cohesive energies of 22 transition metals missed by 0.4 eV per atom on average, and a compound carries its elements' errors in proportion.", "The states at the Fermi level are averaged over about 0.1 eV.", "A label such as Ca1 counts that element's sites, in the structure's order.", "The formation energy is relative to fcc Ca, fcc Au and diamond Ge.", "Our list of phases has no other structure of this formula, so none was compared."], "values": {"formation_energy_eV_per_atom": -0.67, "energy_above_hull_meV_per_atom": 4, "cohesive_energy_eV_per_atom": 3.87, "band_gap_eV": 0.0, "states_at_fermi_level_per_eV_per_atom": 0.15, "unenhanced_sommerfeld_coefficient_mJ_per_K2_per_mol_of_atoms": 0.36, "density_g_per_cm3": 6.06, "volume_Å3_per_atom": 22.62, "magnetic_order": "none", "formation_energy_with_spin_orbit_eV_per_atom": -0.68, "band_gap_with_spin_orbit_eV": 0.0, "states_at_fermi_level_with_spin_orbit_per_eV_per_atom": 0.16, "dimensions_of_bonding": 3, "is_polar": false, "nearest_neighbours_Å": {"Ge–Ge": 2.43, "Au–Ge": 2.47, "Ca–Ge": 3.19}, "neighbours": {"Ca1": "8 Ge at 3.23 to 3.36 Å and 4 Au (2 at 3.27 and 2 at 3.29 Å)", "Ca2": "10 Ge at 3.19 to 3.32 Å and 2 Au at 3.29 Å", "Au": "3 Ge at 2.47 Å and 6 Ca (2 at 3.27 and 4 at 3.29 Å)", "Ge1": "2 Ge at 2.43 Å, 1 Au at 2.47 Å and 6 Ca (2 at 3.25, 2 at 3.28 and 2 at 3.30 Å)", "Ge2": "2 Ge at 2.43 and 2.44 Å, 1 Au at 2.47 Å and 6 Ca at 3.19 to 3.36 Å"}, "lowest_mixture_of_other_formulas": [{"formula": "CaGe2", "space_group": "R-3m", "share_of_atoms": 0.5, "formation_energy_eV_per_atom": -0.56, "structure_is_from": "the Materials Project"}, {"formula": "CaAuGe", "space_group": "Pnma", "share_of_atoms": 0.5, "formation_energy_eV_per_atom": -0.788, "structure_is_from": "the Materials Project"}], "energy_above_that_mixture_meV_per_atom": 4}, "structure": {"origin_choice": 2, "cell": {"a": 8.483, "b": 14.685, "c": 17.429}, "sites": [["Ca", "16g", 0.125, 0.125, -0.0007], ["Ca", "16g", 0.125, 0.125, 0.5008], ["Au", "16f", 0.125, 0.2917, 0.125], ["Ge", "16f", 0.125, 0.4599, 0.125], ["Ge", "32h", 0.1228, 0.2923, 0.8692]], "relaxed_in": "r²SCAN", "before_relaxation": {"source": "a calculated one from the Alexandria database", "space_group": "Fddd", "origin_choice": 2, "cell": {"a": 8.627, "b": 14.882, "c": 17.264}, "sites": [["Ca", "16g", 0.125, 0.125, 0.0026], ["Ca", "16g", 0.125, 0.125, 0.4966], ["Au", "16f", 0.125, 0.2902, 0.125], ["Ge", "16f", 0.125, 0.4601, 0.125], ["Ge", "32h", 0.1196, 0.2935, 0.8899]]}}, "notes_on_the_results": {"notes": ["No moments survive from a start with parallel spins."]}, "run_times": {"relaxation_and_ground_state": ["The learned potential PET-MAD, first guess at the structure, which DFT may not use (24 atoms): 11 s on 4 vCPUs (Intel Xeon).", "Our DFT code, r²SCAN single point, 2 runs (24 atoms): 35 s (63 k-points, light settings) and 83 s (3×3×3 k-mesh, spin-polarised) on 4 vCPUs (Intel Xeon).", "Our DFT code, r²SCAN single point, 2 runs (24 atoms): 16 s (63 k-points, spin-polarised, light settings) and 36 s (180 k-points) on 16 vCPUs (Intel Xeon).", "Our DFT code, r²SCAN relaxation (24 atoms, 96 k-points, 9 steps): 72 s on 16 vCPUs (Intel Xeon).", "Our DFT code, r²SCAN single point with band energies (24 atoms, 96 k-points, bands at 87 k-points): 69 s on 16 vCPUs (Intel Xeon).", "Our DFT code, r²SCAN single point with density of states (24 atoms, 32 k-points, 256-point k-mesh for the density of states): 33 s on 16 vCPUs (Intel Xeon).", "Our DFT code, r²SCAN+SOC single point with density of states (24 atoms, 32 k-points, 256-point k-mesh for the density of states): 1.8 min on 16 vCPUs (Intel Xeon).", "Together these used 98 vCPU-minutes."]}}